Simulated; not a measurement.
{"formula": "Mg2SnSiP4", "space_group": "I-4", "property": "point defect", "of": {"defect": "interstitial H"}, "method": {"name": "HSE06 supercell at one k-point, with the atoms held where r²SCAN left them after a search in PBEsol, and corrected for its size", "program": "VASP 6.6.1, with our DFT code for the band gap and the permittivities, and pydefect 0.10.1 for the correction", "known_error": "Hydrogen's levels were 0.09 eV from measured ones on average in eight semiconductors."}, "notes": ["Charges from +1 to −1 were calculated, in a supercell of 48 atoms whose images lie 10.7 Å apart. There, at one mean-value k-point, away from Γ, VASP relaxed ten defect structures with PBEsol, and then, with r²SCAN, the best at each charge that the defect held. A relaxation stops, often at its first step in the second functional, once it is predicted to gain under 4 meV more in the first or 8 meV in the second, and that gain is counted. One that runs out of steps may have up to 50 meV left. The size correction (after Kumagai and Oba) uses a static permittivity of 10.3 to 10.9 by axis.", "VASP then ran HSE06 on four of the defect's structures and on the perfect cell, with the atoms held. Those are the states that were stable in r²SCAN or might become so, and the hybrid hasn't tested any other charge. The valence-band top is the perfect cell's highest level, moved by r²SCAN's step from its k-point to the true top, and the gap of 2.3 eV is HSE06's by our DFT code. These values leave out spin–orbit coupling, which hardly changes the ground state's gap.", "Only its likeliest places were calculated, so a lower one may have been missed. Only the nearest neighbours are listed, so longer bonds may be left out.", "The remaining notes are on the crystal's structure and ground state.", "The gap in r²SCAN is typically 20 to 30% too narrow, by our tests."], "values": {"host_band_gap_eV": 2.34, "stable_charges": [1, -1], "transition_levels": [{"charges": "+1/-1", "above_valence_band_eV": 1.66, "below_conduction_band_eV": 0.68}]}, "structure": {"cell": {"a": 5.8, "c": 10.888}, "sites": [["Mg", "2a", 0, 0, 0], ["Mg", "2c", 0, 0.5, 0.25], ["Sn", "2b", 0, 0, 0.5], ["Si", "2d", 0, 0.5, 0.75], ["P", "8g", 0.2287, 0.273, 0.8661]], "relaxed_in": "r²SCAN", "starting_structure": "a calculated one from the Open Quantum Materials Database"}, "ground_state": {"method": "r²SCAN", "program": "our DFT code", "energy_above_hull_meV_per_atom": 4, "magnetic_order": "none"}, "notes_on_the_results": {"notes": ["As the Fermi level rises through the gap, the defect's charge goes from +1 to −1. (+1/−1) lies 1.66 eV above the valence-band top and 0.68 eV below the conduction-band bottom. It takes more than one electron at once (negative U), and there the charge 0 lies 0.63 eV higher by a hydrogen-like estimate.", "Counting from the valence-band top, the study from r²SCAN's energies, in the same gap, has (+1/−1) at 1.59 eV.", "At a charge of +1, it has 1 P at 1.41 Å. At a charge of −1, it has 2 Mg at 2.05 to 2.10 Å and 1 Sn at 2.08 Å."]}, "run_times": {"this_property": ["Our DFT code, r²SCAN single point (8 atoms, 4×4×4 k-mesh): 6 s on 4 vCPUs (AMD EPYC).", "Our DFT code, HSE06 single point with band energies (8 atoms, 4×4×4 k-mesh, bands at 2 k-points): 41 s on 16 vCPUs (AMD EPYC).", "Our DFT code, r²SCAN single point with band energies (8 atoms, 5×5×5 k-mesh, bands at 4 k-points): 9 s on 4 vCPUs (AMD EPYC).", "Our DFT code, r²SCAN DFPT Γ-point phonons, permittivity and Born charges with their ground state (8 atoms, 75 k-points, further k-points of its own for the field's response): 23 s on 16 vCPUs (AMD EPYC).", "pydefect, finite-size charge corrections, 15 runs: 2 to 3 s each on 4 vCPUs, summing to 36 s.", "Its runs, timed or not, include those on the perfect crystal, and the semilocal search for the defect's structures."]}}